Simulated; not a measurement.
{"formula": "Ca3YMg4", "space_group": "P4/mmm", "property": "Bader charges", "method": {"name": "r²SCAN, with Bader's analysis of the density", "program": "our DFT code", "known_error": "In our tests on over 100 crystals, our DFT code's and VASP's mean charges of an element differed by 0.01 e in the median, and by about 0.3 e at most, in perchlorates, where our DFT code's match a calculation with all the electrons."}, "notes": ["Sites are numbered by element in the order of the structure's list, and are given only where an element's atoms differ by 0.05 e or more.", "A Bader charge is not an oxidation state: in a salt it's usually smaller, and in an alloy it also counts how the atoms share the space.", "Our own script averages the atoms' charges, and gives any maximum of the density on a bond between two like atoms of a non-metal or metalloid to those atoms.", "Electrons between the atoms, as in an electride, count as an atom's unless the density has a maximum there."], "caution": "The crystal's structure or ground state is in some doubt; see the notes after the results.", "structure": {"cell": {"a": 3.917, "c": 15.825}, "sites": [["Ca", "1a", 0, 0, 0], ["Ca", "2g", 0, 0, 0.2561], ["Y", "1b", 0, 0, 0.5], ["Mg", "2h", 0.5, 0.5, 0.1267], ["Mg", "2h", 0.5, 0.5, 0.3846]], "relaxed_in": "r²SCAN", "starting_structure": "a calculated one from the Alexandria database"}, "values": {"mean_charges_e": {"Ca": 1.2, "Y": 0.91, "Mg": -1.13}, "charges_of_unlike_sites_e": {"Mg1": -1.22, "Mg2": -1.04}, "mean_basin_volumes_Å3": {"Ca": 18.2, "Y": 25.6, "Mg": 40.7}}, "ground_state": {"method": "r²SCAN", "program": "our DFT code", "energy_above_hull_meV_per_atom": 16, "magnetic_order": "ferromagnetic", "kind_of_order_is_decided_in_this_method": false}, "notes_on_the_results": {"notes": ["The remaining notes are on the crystal's structure and ground state.", "The magnetic order is undecided, since the lowest states are too close to rank with confidence. DFT often gives a metal weak moments that the real one lacks, so this one's may not be real."]}, "run_times": {"this_property": ["Our DFT code, r²SCAN single point with Bader charges (8 atoms, 392 k-points, spin-polarised): 75 s on 4 vCPUs (AMD EPYC)."]}}